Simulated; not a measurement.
{"material": "amorphous SiO₂/largely crystalline HfO₂ with an oxide layer of 50% W and 50% Zr, at 10.9×10¹⁴ cations/cm²", "family": "thinner and thicker dipole layers between amorphous silica and largely crystalline hafnia", "design": {"dopant": "Zr", "codopant": "W", "share": 50, "cations": 12}, "added_cations_1e14_per_cm2": {"W": 5.44, "Zr": 5.44}, "method": "Learned potentials made this structure. NEP89 quenched the two films, and PET-MAD relaxed them, and then, with every mass set to 25 u, melted the middle of the stack at 5000 K, held it at 3200 K for 4.5 ps, cooled it to 1400 K in 9 ps and then to 100 K, and relaxed it. r²SCAN at 500 eV (PAW, Γ point, dipole correction) then relaxed it for up to 12 steps, towards 0.12 eV/Å. Atoms tagged 0 stayed where the potentials put them, and those tagged 2 moved as one body. The undoped stacks' and crystalline oxides' values were calculated beforehand in the DFT code, with the same PAW files. A threshold shift is the vacuum step of a blank, which is the same stack with a layer of HfO₂, less this stack's. The blank's layer has as many cations as this one. What HSE06 adds to the blank is taken from a blank with eight. No cell was tested for whether bonds still join the silica to the hafnia.", "check_against_measurements": "At this dose the method failed its check. With La, Al and Y, mean shifts from the blank were 0.37 V off, where predicting no shift gives 0.29, though the three came out in the measured order. From the stack with no layer, which wasn't the check's zero, they were 0.20 V off. The measured values were interpolated or scaled from other doses, and the other elements and quantities are unchecked at this one. No measured shift was compared for W. No measured shift was compared for Zr.", "limits": "There is no silicon channel, gate metal or fixed charge, and the layer was put at the interface by hand. The potentials have no explicit long-range electrostatics. PET-MAD's energies favour large dipoles more than r²SCAN's do, so it probably exaggerates differences between layers. The slab's free faces can set its gap. The melt's height is fixed by an assumed volume for each oxide, which the added thickness mostly repeats.", "note": "This is one small glass. Its step scatters from glass to glass by 0.6 to 1.2 V, depending on the layer, so only the mean of many is a prediction. A state's shares are as the DFT code divides it among the atoms, and another division would give other shares.", "zero_of_the_shifts": "The blank only adds HfO₂ to HfO₂, which should shift nothing, yet its vacuum step lies 0.41 ± 0.05 V from that of the stack with no layer, for an unknown cause. So the zero of these shifts is unsure by about that much, and those from the blank were mostly more negative than the measured ones. This layer's mean shift is negative from the blank and positive from the stack with no layer, so the calculation doesn't show which way it moves a threshold.", "threshold_shift_of_all_cells_V": {"mean": -0.16, "standard_error": 0.068, "cells": 128, "mean_from_the_stack_with_no_layer": 0.25}, "r2SCAN": {"vacuum_step_hafnia_less_silica_eV": -1.093, "slab_gap_eV": 3.468, "highest_filled_state_shares": {"O": 0.95, "Si": 0.0, "Hf": 0.04, "W": 0.01, "Zr": 0.0}, "lowest_empty_state_shares": {"O": 0.38, "Si": 0.01, "Hf": 0.0, "W": 0.46, "Zr": 0.15}, "threshold_shift_V": -0.712, "largest_force_left_eV_per_angstrom": 0.11, "dopants": {"W": {"effective_coordination_number": 4.16, "oxygen_bond_angstrom": 1.806, "share_of_its_oxygens_on_Si": 0.12, "share_of_its_oxygens_on_Hf": 0.33}, "Zr": {"effective_coordination_number": 4.67, "oxygen_bond_angstrom": 2.045, "share_of_its_oxygens_on_Si": 0.46, "share_of_its_oxygens_on_Hf": 0.15}}, "Si_O_Si_bridges": 42, "oxygens_on_one_Si": 13, "O_O_bonds": 0}, "structure_from_the_learned_potentials": {"cell_angstrom": [10.5, 10.5, 32.0], "elements": "O O Si O O O O Si O O O Si O O O Si O Si Si O O O O O O O Si O Si Si O O O Si O O Si O Si O Si O O O O Si O O Si O Si O O O O Si O O Si O O Si Si O O Si Si O Si Si O O O O Hf O O O O O O O O O Hf Hf O Hf Hf O O Hf O Hf O O O Hf O Hf Hf O O O O O O Hf Hf O O O Hf Hf O O Hf O Hf O O Hf O O O Hf O O O O Hf Hf O Hf O O O Hf O O O O Hf Hf W O O O O W O O O O O O O O Zr W O O Zr O O W O Zr O O O O O O W O O O Zr O Zr O O Zr W O", "tags": "100010011000011001001011001001101010111110011001111100111000010011110011221211122212221211122112112121212221221112121211222212211112221121112121111111111111111111111111111111111111111111", "positions_angstrom": [[6.935, 10.287, 14.78], [10.329, 9.98, 5.644], [3.38, 1.358, 6.347], [6.757, 5.049, 8.541], [0.879, 9.423, 10.042], [6.169, 8.656, 5.844], [4.841, 9.188, 8.026], [2.106, 8.849, 10.954], [2.108, 4.703, 11.572], [3.032, 5.545, 5.419], [8.821, 7.913, 5.72], [7.364, 7.682, 6.387], [7.902, 3.769, 6.572], [8.272, 7.332, 10.511], [2.845, 2.339, 10.512], [0.332, 0.782, 6.462], [10.494, 8.426, 7.752], [4.011, 2.145, 9.392], [10.331, 9.633, 8.841], [9.469, 2.91, 8.568], [0.257, 2.834, 10.905], [4.723, 3.605, 9.168], [6.088, 4.957, 11.14], [5.034, 0.892, 9.862], [10.488, 4.592, 6.864], [1.016, 7.548, 5.453], [10.063, 3.763, 9.799], [3.54, 8.05, 6.081], [9.413, 3.357, 7.007], [1.632, 6.216, 11.912], [5.523, 0.668, 12.848], [0.295, 0.471, 8.066], [3.05, 7.739, 16.34], [10.304, 8.426, 6.122], [2.093, 6.692, 13.363], [1.853, 0.997, 6.026], [1.19, 3.39, 14.326], [6.827, 8.646, 18.597], [1.777, 3.118, 11.478], [7.06, 3.154, 12.816], [1.046, 0.994, 16.034], [9.912, 2.078, 6.14], [6.963, 6.157, 6.084], [8.178, 5.639, 12.636], [0.794, 4.711, 9.306], [3.625, 4.202, 6.185], [1.872, 6.428, 7.584], [2.186, 7.227, 10.774], [7.692, 8.445, 9.476], [3.554, 9.35, 10.354], [6.194, 4.085, 9.75], [0.444, 2.263, 15.23], [3.558, 1.579, 7.954], [3.666, 2.724, 5.495], [6.979, 2.717, 10.135], [4.889, 9.745, 9.563], [1.705, 2.593, 12.989], [4.324, 0.111, 5.88], [2.386, 6.914, 6.1], [5.187, 4.408, 6.552], [7.48, 7.823, 7.987], [8.993, 6.11, 11.292], [4.714, 9.126, 6.425], [2.556, 3.998, 7.408], [1.817, 9.241, 12.484], [6.776, 4.747, 12.615], [6.278, 5.53, 15.439], [0.104, 4.58, 14.063], [6.7, 4.818, 6.929], [1.29, 4.928, 7.82], [8.953, 4.792, 10.347], [8.793, 9.651, 9.37], [6.394, 5.737, 26.517], [1.144, 8.491, 24.756], [3.084, 3.391, 21.06], [1.135, 5.763, 24.565], [2.59, 1.866, 22.269], [8.14, 4.666, 21.07], [9.742, 3.842, 19.044], [4.648, 8.493, 24.745], [4.646, 0.518, 24.56], [6.394, 0.487, 26.512], [8.149, 10.016, 20.867], [2.891, 5.738, 26.511], [9.896, 9.611, 25.054], [8.142, 1.774, 26.149], [6.375, 4.761, 22.932], [8.142, 7.023, 26.147], [1.143, 0.491, 22.445], [2.916, 4.62, 22.944], [8.073, 7.515, 20.901], [4.644, 1.776, 26.143], [4.642, 3.242, 24.754], [4.589, 0.608, 22.432], [4.379, 7.83, 19.11], [9.893, 8.176, 26.581], [9.902, 4.612, 22.892], [8.144, 0.818, 22.457], [6.391, 8.178, 26.568], [4.566, 5.989, 22.467], [4.643, 7.028, 26.138], [6.435, 1.899, 22.836], [6.391, 2.928, 26.578], [6.042, 7.248, 22.128], [1.139, 3.239, 24.754], [9.891, 5.734, 26.517], [8.15, 8.488, 24.756], [9.735, 8.719, 21.059], [9.889, 4.358, 25.047], [9.89, 2.926, 26.574], [7.814, 5.723, 18.403], [10.138, 7.057, 22.187], [8.1, 6.101, 22.354], [2.89, 4.359, 25.047], [9.696, 8.888, 18.943], [2.897, 8.178, 26.568], [2.846, 8.445, 20.257], [9.897, 0.486, 26.526], [9.793, 3.348, 21.13], [2.828, 6.999, 21.793], [2.891, 2.927, 26.574], [2.896, 9.61, 25.043], [8.149, 0.512, 24.569], [4.645, 5.763, 24.561], [4.711, 2.155, 21.111], [1.142, 1.774, 26.146], [2.898, 0.486, 26.51], [2.771, 2.695, 19.158], [4.659, 4.702, 20.97], [6.414, 9.879, 22.768], [6.409, 3.337, 21.372], [6.394, 4.359, 25.048], [8.14, 3.235, 24.754], [1.14, 7.025, 26.145], [9.799, 9.802, 22.876], [1.187, 4.364, 20.996], [8.141, 5.762, 24.565], [1.164, 5.76, 22.446], [4.495, 9.591, 21.051], [2.886, 9.967, 23.023], [1.139, 0.516, 24.565], [6.148, 0.628, 19.445], [6.4, 9.611, 25.043], [6.416, 8.86, 20.862], [6.544, 1.892, 18.292], [4.123, 1.572, 14.947], [2.492, 3.963, 15.07], [8.935, 8.026, 13.761], [6.33, 9.14, 10.09], [1.667, 1.259, 18.751], [10.024, 1.849, 22.554], [5.36, 4.436, 16.163], [5.954, 5.389, 13.831], [7.979, 0.591, 17.652], [2.608, 10.323, 19.074], [10.24, 5.425, 16.786], [8.327, 0.154, 12.473], [5.077, 9.95, 16.409], [3.646, 3.512, 16.593], [4.991, 0.105, 14.629], [2.268, 1.803, 16.926], [5.097, 2.02, 17.322], [4.847, 8.137, 17.193], [4.028, 9.221, 14.083], [8.112, 2.192, 20.939], [8.809, 4.545, 17.68], [8.525, 8.62, 16.312], [1.618, 6.558, 17.261], [1.152, 9.445, 21.061], [7.861, 3.063, 17.198], [6.375, 3.349, 19.302], [9.745, 0.08, 14.925], [5.914, 6.993, 16.014], [0.312, 0.676, 17.511], [8.514, 9.757, 14.07], [0.596, 1.582, 20.191], [7.933, 5.37, 15.614], [2.789, 5.038, 17.559], [6.911, 1.501, 11.765], [1.707, 10.234, 15.328], [2.084, 8.477, 14.374], [1.602, 7.431, 19.017], [10.477, 6.394, 11.833], [9.664, 6.173, 14.755], [8.326, 9.342, 17.884], [0.604, 7.389, 15.482]]}, "structure_after_r2SCAN": {"cell_angstrom": [10.5, 10.5, 32.0], "elements": "O O Si O O O O Si O O O Si O O O Si O Si Si O O O O O O O Si O Si Si O O O Si O O Si O Si O Si O O O O Si O O Si O Si O O O O Si O O Si O O Si Si O O Si Si O Si Si O O O O Hf O O O O O O O O O Hf Hf O Hf Hf O O Hf O Hf O O O Hf O Hf Hf O O O O O O Hf Hf O O O Hf Hf O O Hf O Hf O O Hf O O O Hf O O O O Hf Hf O Hf O O O Hf O O O O Hf Hf W O O O O W O O O O O O O O Zr W O O Zr O O W O Zr O O O O O O W O O O Zr O Zr O O Zr W O", "tags": "100010011000011001001011001001101010111110011001111100111000010011110011221211122212221211122112112121212221221112121211222212211112221121112121111111111111111111111111111111111111111111", "positions_angstrom": [[6.962, 9.983, 14.551], [10.329, 9.98, 5.644], [3.38, 1.358, 6.347], [6.757, 5.049, 8.541], [0.899, 9.402, 10.005], [6.169, 8.656, 5.844], [4.841, 9.188, 8.026], [2.12, 8.793, 10.886], [2.164, 4.651, 11.448], [3.032, 5.545, 5.419], [8.821, 7.913, 5.72], [7.364, 7.682, 6.387], [7.902, 3.769, 6.572], [8.314, 7.318, 10.48], [2.873, 2.269, 10.493], [0.332, 0.782, 6.462], [10.494, 8.426, 7.752], [4.043, 2.124, 9.381], [10.331, 9.633, 8.841], [9.469, 2.91, 8.568], [0.284, 2.798, 10.875], [4.723, 3.605, 9.168], [6.114, 4.934, 11.115], [5.072, 0.873, 9.819], [10.488, 4.592, 6.864], [1.016, 7.548, 5.453], [10.072, 3.751, 9.798], [3.54, 8.05, 6.081], [9.413, 3.357, 7.007], [1.698, 6.159, 11.802], [5.669, 0.657, 12.726], [0.295, 0.471, 8.066], [3.054, 7.613, 16.182], [10.304, 8.426, 6.122], [2.232, 6.588, 13.235], [1.853, 0.997, 6.026], [1.135, 3.359, 14.252], [6.797, 8.467, 18.267], [1.813, 3.076, 11.431], [7.201, 3.151, 12.762], [0.788, 0.819, 15.741], [9.912, 2.078, 6.14], [6.963, 6.157, 6.084], [8.185, 5.678, 12.623], [0.774, 4.724, 9.298], [3.625, 4.202, 6.185], [1.872, 6.428, 7.584], [2.216, 7.181, 10.653], [7.706, 8.437, 9.47], [3.574, 9.343, 10.355], [6.201, 4.072, 9.728], [0.301, 2.215, 15.033], [3.558, 1.579, 7.954], [3.666, 2.724, 5.495], [7.005, 2.707, 10.072], [4.909, 9.732, 9.561], [1.768, 2.592, 12.952], [4.324, 0.111, 5.88], [2.386, 6.914, 6.1], [5.187, 4.408, 6.552], [7.48, 7.823, 7.987], [9.034, 6.105, 11.271], [4.714, 9.126, 6.425], [2.556, 3.998, 7.408], [1.766, 9.137, 12.408], [6.814, 4.721, 12.573], [6.18, 5.34, 15.369], [0.073, 4.554, 13.913], [6.7, 4.818, 6.929], [1.29, 4.928, 7.82], [8.955, 4.754, 10.377], [8.794, 9.658, 9.371], [6.144, 5.737, 26.227], [0.894, 8.491, 24.466], [2.85, 3.343, 20.746], [0.885, 5.764, 24.275], [2.368, 1.847, 21.996], [7.913, 4.606, 20.771], [9.626, 3.692, 18.761], [4.398, 8.493, 24.455], [4.396, 0.518, 24.27], [6.144, 0.487, 26.222], [7.935, 9.947, 20.56], [2.641, 5.739, 26.221], [9.646, 9.611, 24.764], [7.892, 1.774, 25.86], [6.138, 4.744, 22.632], [7.893, 7.023, 25.857], [0.919, 0.464, 22.149], [2.676, 4.577, 22.647], [7.821, 7.465, 20.654], [4.394, 1.776, 25.853], [4.392, 3.242, 24.464], [4.357, 0.618, 22.171], [4.467, 7.907, 19.091], [9.644, 8.176, 26.292], [9.656, 4.575, 22.598], [7.89, 0.755, 22.139], [6.142, 8.178, 26.279], [4.337, 5.945, 22.174], [4.393, 7.028, 25.848], [6.219, 1.904, 22.54], [6.141, 2.928, 26.288], [5.739, 7.244, 21.819], [0.89, 3.239, 24.464], [9.641, 5.734, 26.227], [7.9, 8.488, 24.466], [9.488, 8.66, 20.824], [9.639, 4.358, 24.757], [9.64, 2.926, 26.284], [7.657, 5.525, 18.203], [9.907, 7.002, 21.921], [7.87, 6.04, 22.063], [2.64, 4.359, 24.757], [9.592, 8.701, 18.714], [2.647, 8.178, 26.278], [2.674, 8.454, 20.096], [9.647, 0.486, 26.236], [9.561, 3.294, 20.844], [2.581, 6.964, 21.55], [2.641, 2.927, 26.284], [2.647, 9.61, 24.753], [7.899, 0.512, 24.279], [4.395, 5.763, 24.271], [4.481, 2.117, 20.817], [0.892, 1.774, 25.856], [2.648, 0.486, 26.221], [2.662, 2.62, 18.798], [4.415, 4.655, 20.668], [6.184, 9.874, 22.471], [6.173, 3.3, 21.07], [6.144, 4.359, 24.758], [7.89, 3.235, 24.464], [0.89, 7.025, 25.856], [9.569, 9.78, 22.596], [0.955, 4.313, 20.704], [7.891, 5.762, 24.275], [0.933, 5.706, 22.162], [4.245, 9.628, 20.84], [2.629, 9.938, 22.738], [0.889, 0.516, 24.275], [5.957, 0.413, 19.178], [6.15, 9.611, 24.753], [6.119, 8.803, 20.486], [6.394, 1.713, 18.064], [4.03, 1.357, 14.703], [2.354, 3.951, 15.112], [9.074, 8.017, 13.538], [6.34, 9.101, 10.09], [1.528, 1.149, 18.458], [9.783, 1.807, 22.232], [5.242, 4.239, 16.045], [5.903, 5.295, 13.753], [7.876, 0.421, 17.429], [2.495, 10.234, 18.797], [10.129, 5.363, 16.616], [8.495, 0.163, 12.422], [5.083, 9.768, 16.174], [3.508, 3.374, 16.607], [4.992, -0.038, 14.421], [2.079, 1.667, 16.652], [4.99, 1.77, 17.032], [4.817, 8.018, 17.089], [4.064, 9.11, 13.781], [7.871, 2.125, 20.594], [8.659, 4.401, 17.42], [8.565, 8.423, 16.038], [1.595, 6.421, 17.063], [0.929, 9.387, 20.78], [7.716, 2.888, 17.0], [6.066, 3.19, 19.0], [9.755, 0.072, 14.964], [5.862, 6.797, 15.983], [0.167, 0.511, 17.29], [8.623, 9.694, 13.963], [0.498, 1.521, 19.917], [7.848, 5.162, 15.491], [2.817, 4.989, 17.54], [7.058, 1.508, 11.7], [1.649, 10.11, 15.126], [2.129, 8.352, 14.256], [1.628, 7.388, 18.749], [10.536, 6.351, 11.768], [9.606, 6.105, 14.637], [8.288, 9.184, 17.6], [0.616, 7.25, 15.281]]}, "run_times": ["melt and quench of 2 cells with the learned potential PET-MAD, 64 runs (186 atoms): 4,592 to 6,851 s each on 4 vCPUs (AMD EPYC).", "r²SCAN relaxation, 128 runs (186 atoms): 148 to 1,033 s each on 16 vCPUs (AMD EPYC, Intel Xeon).", "HSE06 single point, 4 runs (186 atoms): 611 to 1,264 s each on 16 vCPUs (AMD EPYC, Intel Xeon)."]}